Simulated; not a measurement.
{"formula": "Ta6Nb5Rh", "space_group": "Immm", "property": "optical response and colour of a metal", "method": {"name": "r²SCAN", "program": "dft", "known_error": "In our tests on 21 metals, its reflectance near 633 nm missed the measured one by 4 percentage points in the median, but by 19 to 28 in copper, TiN and AuAl₂, and in an earlier test by 38 in VN."}, "notes": ["The spectrum is that of independent particles, without local fields or spin–orbit coupling. The free electrons' damping isn't calculated, but taken as 0.1 eV. The transitions between bands are smeared by 0.1 eV, and their lifetimes, which would smooth peaks and dips, are left out.", "A reflectance is a flat surface's at normal incidence, and the colour is that of its mirror reflection in daylight. They and ε are means over polarisations. The film is free-standing and has that mean ε, and the sunlight is AM1.5G. The sphere is far smaller than the wavelength, and a value for a range is a mean over photon energy.", "The lowest plasmon is taken as the first energy at which ε₁ rises through zero with an ε₂ under 2, or under 5 if that zero is sharp. The strongest peak of energy loss can lie far higher. Over 8 eV ε₁ often grazes zero, so the plasmon can be many eV wide, and another zero could have counted. Its energy hasn't been tested against measurement."], "structure": {"cell": {"a": 4.672, "b": 6.555, "c": 13.76}, "sites": [["Ta", "4g", 0, 0.2529, 0], ["Ta", "8l", 0, 0.2488, 0.3346], ["Nb", "2b", 0, 0.5, 0.5], ["Nb", "4i", 0, 0, 0.1648], ["Nb", "4j", 0.5, 0, 0.3333], ["Rh", "2c", 0.5, 0.5, 0]], "relaxed_in": "r²SCAN", "starting_structure": "a calculated one from the Alexandria database"}, "values": {"unscreened_plasma_energy_of_free_electrons_eV": 6.04, "least_unscreened_plasma_energy_over_polarisations_eV": 5.53, "polarisation_of_plasmon_and_onset": "along b", "lowest_plasmon_eV": 14.17, "interband_onset_eV": null, "reflectance_percent": {"450 nm": 53, "550 nm": 57, "633 nm": 62, "650 nm": 63}, "permittivity_at_633_nm": {"ε1": -7.2, "ε2": 21}, "interband_ε2": {"0.5 eV": 103, "0.75 eV": 47, "1 eV": 34, "1.25 eV": 33, "1.5 eV": 28, "2 eV": 20, "3 eV": 17, "5 eV": 17}, "plasmonic_quality_−ε1/ε2_at_633_nm": 0.34, "colour_CIELAB": {"L*": 81, "a*": 2, "b*": 4, "C*": 5}, "sunlight_absorbed_by_an_opaque_piece_percent": 33, "daylight_through_a_10_nm_film_percent": 22, "width_of_hyperbolic_range_eV": 0.0, "absorption_of_a_small_sphere_in_water_um2_per_um3": {"400 to 700 nm": 14, "700 to 1350 nm": 3.8}, "mean_interband_ε2_from_800_to_2500_nm": 43}, "ground_state": {"method": "r²SCAN", "program": "dft", "energy_above_hull_meV_per_atom": 19, "magnetic_order": "none"}, "notes_on_the_results": {"notes": ["The free electrons' plasma energy is 6.04 eV (5.5 along a, 6.9 along b and 5.6 along c). The plasmon is given for light polarised along b, where the crystal conducts best. That polarisation's ε₁ first rises through zero at 3.90 eV, but with an ε₂ of 13 that is too damped to count as a plasmon. The lowest zero that is sharp, or has little loss, is the plasmon at 14.17 eV.", "Up to 8 eV, the mean ε₂ of the transitions between bands has a local peak of 17 at 4.9 eV. For light polarised along b, the ε₂ of the transitions between bands is already over 1 at 0.3 eV, the lowest energy that is looked at, so no onset is given. A clear window, in which it stays under 1 just above the plasmon, is looked for only where the plasmon lies under 5 eV.", "The absorption of a small sphere of it in water has no strong, clear peak between 0.5 and 5 eV, but rises to 31 μm² per μm³ by 5 eV. The sphere's plasmon needs ε₁ near −3.5 and a small ε₂.", "From 4.13 eV to 4.30 eV, ε₁ is negative for one polarisation and positive for another, and that is the widest of several such stretches. But to count as hyperbolic it has to be larger in size than ε₂ in both, and no such range is 0.05 eV wide. Within that stretch it comes nearest at 4.20 eV, where ε is 2.1 + 14i along a, 0.37 + 14i along b and −0.51 + 14i along c."]}, "run_times": {"this_property": ["r²SCAN single point with independent-particle optics (12 atoms, 320 k-points, 160-point k-mesh for the optics, 207 bands, k·p interpolation between the k-points): 2.1 min on 4 vCPUs (AMD EPYC)."]}}